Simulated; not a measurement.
{"formula": "PrSb5O12", "space_group": "R-3m", "property": "orbital make-up of the electronic states", "method": {"name": "r²SCAN, with Löwdin's projections of the states", "program": "our DFT code", "known_error": "In our tests on 61 crystals, our DFT code and VASP agreed within 0.05 eV on a centre and 1 point on a share nine times in ten, but another choice of orbitals often changes a share by 10 to 60% of itself, and typically moves a centre by 0.1 eV, or by 0.3 for an early metal's d and 0.7 for a metal's p."}, "notes": ["Our DFT code projects the states on free atoms' orbitals, made orthogonal by Löwdin's method, and our own script averages over energy, so counts and shares are approximate.", "A shell's centre is the mean energy of the middle 80% of its filled states, over all its element's atoms, and its marks are the means around their 10% and 90% points. Its count includes its share of the bonds, so a formally empty shell has one too.", "What a shell has below the lowest energy that is counted, as in the 2s bands of N, O and F, is left out, so its count can be short.", "Energies are from the valence-band top, and states are counted down to −12 eV, or −17 for Sb 5s. A shell may have gaps between its marks, so its centre is a mean and needn't be a level. Weight in a distant band can pull a mark far out, and the centre too.", "The shares of the highest filled and the lowest empty state are means over any states that are degenerate with them. Those within 0.3 eV can differ, since a flatter band nearby can outweigh that state.", "The rest of the states lies in shells that aren't named, such as most elements' outer s, or in no orbital, as between the atoms. Most metals' empty p shells aren't projected on, so their neighbours' counts and shares take in part of that weight.", "The d shell of Pr is wide enough to take in part of the neighbours' states, so its weight in the filled states can be too high.", "These states are calculated without spin–orbit coupling, which would split Sb 5p.", "The remaining notes are on the crystal's structure and ground state.", "Pr is calculated as trivalent, with its 4f electrons held in the core, so their moment and levels are left out. Its PAW file is pslibrary's, regenerated with an added f projector that was set by agreement with VASP.", "Pr's filled 4f level can really lie above the anions' bands, and narrow the gap greatly.", "The gap in r²SCAN is usually too narrow, unless a real 4f level lies inside it.", "The ground state's values with spin–orbit coupling are our DFT code's without it, plus the changes that VASP finds in r²SCAN, since our DFT code can't add it with our PAW files that hold 4f electrons in the core."], "values": {"filled_shells": {"Pr 5d": {"electrons_per_atom": 1.1, "centre_eV": -2.51, "lower_mark_eV": -4.8, "upper_mark_eV": -1.2}, "Sb 5s": {"electrons_per_atom": 1.0, "centre_eV": -6.42, "lower_mark_eV": -9.1, "upper_mark_eV": -0.5}, "Sb 5p": {"electrons_per_atom": 1.2, "centre_eV": -3.8, "lower_mark_eV": -6.5, "upper_mark_eV": -0.8}, "O 2p": {"electrons_per_atom": 5.0, "centre_eV": -2.34, "lower_mark_eV": -6.0, "upper_mark_eV": -0.6}}, "shares_within_0.3_eV_of_the_valence_band_top_percent": {"O 2p": 66, "Sb 5s": 17, "Sb 5p": 14, "the rest": 2}, "shares_within_0.3_eV_of_the_conduction_band_bottom_percent": {"Sb 5s": 32, "O 2p": 25, "Sb 5p": 25, "Pr 5d": 1, "the rest": 17}, "shares_of_the_highest_filled_state_percent": {"O 2p": 68, "Sb 5s": 18, "Sb 5p": 13, "the rest": 2}, "shares_of_the_lowest_empty_state_percent": {"Sb 5p": 33, "Sb 5s": 27, "O 2p": 19, "the rest": 20}}, "structure": {"cell": {"a": 7.298, "c": 16.41}, "sites": [["Pr", "3a", 0, 0, 0], ["Sb", "6c", 0, 0, 0.3491], ["Sb", "9d", 0.5, 0, 0.5], ["O", "18h", 0.1245, 0.8755, 0.1331], ["O", "18h", 0.1319, 0.8681, 0.7158]], "relaxed_in": "r²SCAN", "starting_structure": "a guess, made by putting other elements into another crystal's structure, and relaxing or resizing it with learned potentials"}, "ground_state": {"method": "r²SCAN", "program": "our DFT code", "energy_above_hull_meV_per_atom": 0, "magnetic_order_without_4f_moments": "none"}, "run_times": {"this_property": ["Our DFT code, r²SCAN single point with density of states (18 atoms, 5×5×5 k-mesh, 10×10×10 k-mesh for the density of states): 25 s on 16 vCPUs (Intel Xeon)."]}}